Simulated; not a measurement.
{"formula": "CoAs3", "space_group": "Im-3", "property": "relaxed structure and ground state", "method": {"name": "PBE0", "program": "dft", "in_general": "The crystal is relaxed with density functional theory in a plane-wave PAW code, using PBE0, a hybrid functional with a quarter of exact exchange, with spin. DFT starts from a learned potential's guess (PET-MAD or PET-OMat) where that lies near the starting structure, and from the starting structure too where the guess goes far. A few collinear magnetic orders are tried wherever a moment survives, and the relaxation keeps the starting symmetry unless such an order lowers it. All this is at 0 K, for perfectly ordered crystals, without zero-point energy, spin–orbit coupling, a Hubbard U or long-range dispersion forces. Here r²SCAN relaxes each crystal first and searches its magnetic orders. PBE0 then relaxes it again on a coarser k-mesh, and its energy is corrected to the usual mesh by the change that r²SCAN shows between the two. In HSE06, where we tested it, that leaves an error of about 2 meV per atom in an insulator, and up to 20 in a metal. Where both functionals give a crystal no moments and a gap of over 0.15 eV, and r²SCAN shows that the coarser mesh displaces its structure, that is corrected in the same way.", "caveats": ["Here k is in the reciprocal axes of the conventional cell. PBE0 is meant for wide gaps. In our tests, those that it put under 5 eV were 0.5 eV too wide on average, though ZnO's and AgCl's were a little too narrow.", "The hcp Co that was compared keeps the crystal's symmetry. In our tests in HSE06, a state of its d orbitals with lower symmetry lay up to 0.11 eV per atom below that, though still above fcc Co.", "If this gap lies between the filled and the empty d levels of Co, a hybrid may overstate it, since in pyrite HSE06 sets such levels over 1 eV farther apart than GW does (Zhang and Jiang, 2021, Front. Chem. 9, 747972)."]}, "notes": ["The hcp Co that was compared keeps the crystal's symmetry. In our tests in HSE06, a state of its d orbitals with lower symmetry lay up to 0.11 eV per atom below that, though still above fcc Co."], "values": {"volume_Å3_per_atom": 17.02, "density_g_per_cm3": 6.92, "formation_energy_eV_per_atom": -0.26, "band_gap_eV": 1.08, "least_direct_gap_eV": 1.19, "magnetic_order": "none"}, "structure": {"cell": {"a": 8.166}, "sites": [["Co", "8c", 0.25, 0.25, 0.25], ["As", "24g", 0, 0.1501, 0.3433]], "relaxed_in": "PBE0", "starting_structure": "a measured one from the Crystallography Open Database", "before_relaxation": {"space_group": "Im-3", "cell": {"a": 8.195}, "sites": [["Co", "8c", 0.25, 0.25, 0.25], ["As", "24g", 0, 0.1503, 0.3431]]}}, "measured": ["Measured at an unlisted temperature: a = 8.195 Å (Mandel and Donohue, Acta Crystallographica B 27, 2288, 1971; COD 2106188). The relaxed volume is 1.1% smaller. In the measured cell, the relaxed fractional coordinates put every atom within 0.01 Å of its measured place."], "notes_on_the_results": {"notes": ["Relaxed CoAs₃: space group Im-3, 16 atoms in the primitive cell, 17.02 Å³ per atom, 6.92 g/cm³", "Neighbours: Co has 6 As at 2.33 Å [CoAs₆ octahedron, angles 85 to 95°]. As has 2 Co at 2.33 Å and 2 As at 2.45 and 2.56 Å.", "Formation energy: −0.260 eV per atom, from ferromagnetic fcc Co (space group Fm-3m; PBE0 puts this form 130 meV per atom lower than hcp Co) and grey As (space group R-3m).", "Magnetism: no moments. No lower state with moments came from a search in r²SCAN, or from a start with high spins in PBE0.", "r²SCAN had relaxed the crystal to 17.23 Å³ per atom.", "Band gap (PBE0): 1.08 eV, indirect, from Γ to H. The least direct gap is 1.19 eV, at Γ. If this gap lies between the filled and the empty d levels of Co, a hybrid may overstate it, since in pyrite HSE06 sets such levels over 1 eV farther apart than GW does (Zhang and Jiang, 2021, Front. Chem. 9, 747972). On this structure r²SCAN's gap is 0.11 eV, from Γ to a point near k = (0.29, 0, 0.09), and its least direct gap is 0.13 eV. Here k is in the reciprocal axes of the conventional cell. PBE0 is meant for wide gaps. In our tests, those that it put under 5 eV were 0.5 eV too wide on average, though ZnO's and AgCl's were a little too narrow."]}, "run_times": {"this_calculation": ["r²SCAN single point, 6 runs (16 atoms): from 3 s (3×3×3 k-mesh) to 18 s (32 k-points, spin-polarised) on 4 vCPUs (AMD EPYC), summing to 57 s.", "r²SCAN relaxation (16 atoms, 4×4×4 k-mesh, 4 steps): 20 s on 4 vCPUs (AMD EPYC).", "PBE0 single point, 4 runs (16 atoms): from 51 s (3×3×3 k-mesh) to 71 s (3×3×3 k-mesh, spin-polarised) on 16 vCPUs, summing to 4.0 min.", "PBE0 relaxation (16 atoms, 3×3×3 k-mesh, 4 steps): 90 s on 16 vCPUs (AMD EPYC).", "r²SCAN single point with band energies, 3 runs (16 atoms, 5×5×5 k-mesh): from 12 s (bands at 16 k-points) to 17 s (bands at 36 k-points) on 4 vCPUs (AMD EPYC), summing to 43 s.", "PBE0 single point with band energies (16 atoms, 4×4×4 k-mesh, bands at 1 k-point): 64 s on 16 vCPUs (AMD EPYC).", "Together these used 1.9 vCPU-hours."]}}